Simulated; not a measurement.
{"formula": "Ba4Sr3Ca2", "space_group": "C2/m", "property": "electric field gradients and quadrupole couplings", "method": {"name": "r²SCAN", "program": "dft", "known_error": "In our tests on 74 crystals, none a known magnet or with a U, 83 quadrupole couplings lay typically 10% from the measured ones, but small ones can be far off, and in four salts with nearly degenerate d orbitals Fe's Mössbauer splittings were mostly 1.6 to 3 times too large."}, "notes": ["The gradients are those of the magnetic state, whose order, uneven filling of the orbitals or slight distortion can give a site a gradient or an asymmetry that the structure's symmetry forbids."], "caution": "Some of these results are doubtful; see the notes after them.", "structure": {"cell": {"a": 22.549, "b": 4.39, "c": 10.813, "beta": 103.86}, "sites": [["Ba", "4i", 0.2581, 0, 0.3224], ["Ba", "4i", 0.4102, 0, 0.6637], ["Sr", "2a", 0, 0, 0], ["Sr", "4i", 0.0761, 0, 0.6773], ["Ca", "4i", 0.3326, 0, 0.0038]], "relaxed_in": "r²SCAN", "starting_structure": "a calculated one from the Alexandria database"}, "values": {"sites": null}, "ground_state": {"method": "r²SCAN", "program": "dft", "energy_above_hull_meV_per_atom": 12, "magnetic_order": "ferrimagnetic", "kind_of_order_is_decided_in_this_method": false}, "notes_on_the_results": {"notes": ["The gradients are for atoms at rest. Vzz is the tensor's principal value of largest size, in 10²¹ V/m², and η its asymmetry. C_Q is the size of eQVzz/h, for ¹³⁷Ba, which has spin 3/2 and Q = +236 mb (Stone, IAEA, INDC(NDS)-0833, 2021). A site's number counts its element's sites in the structure's order. None is given as a value, since a gradient at Ba didn't settle.", "The gradient at Ba1 didn't settle, since its Vzz of about −0.88 changes by 3.17 on a coarser mesh of k-points.", "The gradient at Ba2 didn't settle, since its Vzz of about −2.05 changes by 2.53 on a coarser mesh of k-points.", "Vzz at other sites: Sr1 +1.11, Sr2 +1.49 (with η = 0.87, so of unsure sign), Ca +0.58. Vzz at Sr and Ca is unsure, since it changes much with the k-points.", "At another element's site that isn't called unsure, a coarser mesh of k-points may change the gradient by up to a quarter, or by 0.04 × 10²¹ V/m² where it is small.", "The remaining notes are on the crystal's structure and ground state.", "The crystal's relaxation moved far from the starting structure.", "The magnetic order is undecided, since a rougher run with opposed spins, which are slight within the atomic spheres, ended near or below parallel spins and wasn't followed up. DFT often gives a metal weak moments that the real one lacks, so this one's may not be real."]}, "run_times": {"this_property": ["r²SCAN single point with electric field gradients (9 atoms, 900 k-points, spin-polarised): 17 min on 32 vCPUs (AMD EPYC).", "r²SCAN single point with electric field gradients (9 atoms, 400 k-points, spin-polarised): 3.5 min on 16 vCPUs (AMD EPYC).", "Together these used 10 vCPU-hours."]}}